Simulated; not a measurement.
{"material": "Zn₀.₇₅Mg₀.₂₅Se₀.₁₈₇₅Te₀.₈₁₂₅/In₀.₀₆₂₅Ga₀.₉₃₇₅P₀.₁₈₇₅Sb₀.₈₁₂₅ on InAs(110)", "family": "junctions between semiconductors of different families", "design": {"substrate": "InAs", "face": "110", "first": "Zn0.75Mg0.25Se0.1875Te0.8125", "second": "In0.0625Ga0.9375P0.1875Sb0.8125"}, "junction": "Zn₀.₇₅Mg₀.₂₅Se₀.₁₈₇₅Te₀.₈₁₂₅/In₀.₀₆₂₅Ga₀.₉₃₇₅P₀.₁₈₇₅Sb₀.₈₁₂₅ on InAs(110)", "substrate": "InAs", "face": "110", "method": "VASP. Each layer is strained to the substrate's lattice and relaxed in r²SCAN+rVV10. Its band edges are HSE06's, plus the shift that spin–orbit coupling gives the valence edge in r²SCAN. A superlattice of the two, relaxed in r²SCAN, lines them up. An alloy's conduction edge is the centre of its lowest unfolded valley. Its valence edge comes from the centre of its cell's three top levels, split again by the standard three-band formula, with its parents' calculated splitting under this strain and the cell's own strength of spin–orbit coupling.", "check_against_measurements": {"summary": "Against 14 measured junctions between families, the barrier for holes missed by 0.38 eV on average and by up to 0.75. Ten have germanium or its tin alloy as one side, six of them from one laboratory, and all ten steps came out too large in size. Only two join a III–V to a II–VI, and both came out about 0.2 eV too small. The other two, with silicon and copper chloride, came out 0.6 eV too small, and silicon-rich layers were left out of these rules after that was seen. Ten were measured on (001), where the offset depends on the interface's make-up, and all were calculated on (110). Barriers for electrons missed by 0.34 on average, their changes were no better than predicting none, and the gaps weren't scored.", "properties": {"barrier for holes": {"bar": "missed, with values 0.38 eV off on average against a bar of 0.34, though its error in a change is 0.17 where predicting no change has 0.49", "least_change_taken_as_resolved": "0.65 eV"}}, "failed": {"barrier for electrons": "an error in a change of 0.34 eV, against a bar of 0.17 and 0.33 for predicting no change"}}, "limits": "The atoms are at rest and the interfaces abrupt. Each layer is taken as coherent and uniform, whether or not it could be grown so. This method's gaps are mostly too small, by up to about 0.3 eV in cubic III–V compounds, 0.5 in cubic II–VI ones and 0.9 in ZnO, so it can close a narrow gap that is really open. Real interfaces between families mix and dope each other, which is left out. Against the centre of the top levels in cells of 256 atoms, in r²SCAN without spin–orbit coupling, an alloy's valence edge was mostly within 0.04 eV, but up to 0.12 too low in alloys of very unlike anions, whose highest, partly localised level lay up to 0.18 above it. The small cell also mixes the valleys, so the conduction edge can lie 0.3 eV above the cell's lowest level, and is then uncertain by about 0.1.", "definition": "A barrier is the step in energy that a carrier meets in passing from the first layer into the second, as the mean of the superlattice's two interfaces. For electrons it is the second layer's conduction edge less the first's, and for holes the first layer's valence edge less the second's.", "barriers_eV": {"HSE06": {"electrons": -0.604, "holes": -1.074}, "HSE06 with spin–orbit coupling": {"electrons": -0.604, "holes": -0.993}}, "alignment_as_calculated": "of type I, with both carriers in the second layer, though its smaller barrier is near enough to zero for the method's error to change the type", "first_layer": {"material": "Zn0.75Mg0.25Se0.1875Te0.8125", "cell": "one special quasirandom structure of 32 atoms", "unstrained_a_by_Vegards_law_A": 6.092, "mean_strain_in_plane_percent": -0.1, "strain_along_growth_axis_percent": -0.03, "mean_tensile_stress_in_plane_GPa": -0.2, "mean_bond_lengths_A": {"Mg–Se": 2.584, "Mg–Te": 2.749, "Zn–Se": 2.494, "Zn–Te": 2.639}, "band_gap_eV": {"HSE06": 2.262, "HSE06 with spin–orbit coupling": 2.015}, "HSE06_valleys_above_conduction_edge_eV": {"Γ": [0.0], "L": [0.81, 0.79, 0.73, 0.75], "X": [0.92, 0.9, 0.86], "Δ": [0.98, 0.98, 0.92]}, "splitting_of_top_two_valence_bands_from_its_parents_under_this_strain_eV": 0.007, "small_cells_own_highest_level_above_the_valence_edge_eV": 0.027, "structure_before_relaxing": {"cell_A": [[8.607, 0.0, 0.0], [0.0, 12.172, 0.0], [0.0, 0.0, 8.62]], "symbols": ["Zn", "Se", "Zn", "Te", "Zn", "Te", "Zn", "Te", "Zn", "Se", "Mg", "Te", "Zn", "Te", "Zn", "Te", "Mg", "Te", "Zn", "Te", "Mg", "Te", "Zn", "Te", "Mg", "Se", "Zn", "Te", "Zn", "Te", "Zn", "Te"], "positions_A": [[0.0, 0.0, 1.078], [0.0, 1.522, 3.233], [2.152, 3.043, 3.233], [2.152, 4.564, 1.078], [0.0, 0.0, 5.388], [0.0, 1.522, 7.543], [2.152, 3.043, 7.543], [2.152, 4.564, 5.388], [0.0, 6.086, 1.078], [0.0, 7.608, 3.233], [2.152, 9.129, 3.233], [2.152, 10.65, 1.078], [0.0, 6.086, 5.388], [0.0, 7.608, 7.543], [2.152, 9.129, 7.543], [2.152, 10.65, 5.388], [4.303, 0.0, 1.078], [4.303, 1.522, 3.233], [6.455, 3.043, 3.233], [6.455, 4.564, 1.078], [4.303, 0.0, 5.388], [4.303, 1.522, 7.543], [6.455, 3.043, 7.543], [6.455, 4.564, 5.388], [4.303, 6.086, 1.078], [4.303, 7.608, 3.233], [6.455, 9.129, 3.233], [6.455, 10.65, 1.078], [4.303, 6.086, 5.388], [4.303, 7.608, 7.543], [6.455, 9.129, 7.543], [6.455, 10.65, 5.388]]}, "structure_after_relaxing": {"cell_A": [[8.607, 0.0, 0.0], [0.0, 12.172, 0.0], [0.0, 0.0, 8.612]], "symbols": ["Zn", "Se", "Zn", "Te", "Zn", "Te", "Zn", "Te", "Zn", "Se", "Mg", "Te", "Zn", "Te", "Zn", "Te", "Mg", "Te", "Zn", "Te", "Mg", "Te", "Zn", "Te", "Mg", "Se", "Zn", "Te", "Zn", "Te", "Zn", "Te"], "positions_A": [[-0.017, 0.065, 1.17], [-0.005, 1.508, 3.23], [2.004, 2.993, 3.243], [2.076, 4.567, 1.132], [-0.011, 0.078, 5.276], [-0.0, 1.518, 7.523], [2.094, 3.14, 7.529], [2.126, 4.618, 5.333], [-0.024, 6.124, 1.171], [-0.076, 7.509, 3.231], [2.124, 8.878, 3.221], [2.06, 10.606, 1.063], [-0.021, 6.139, 5.302], [-0.001, 7.554, 7.541], [2.093, 9.136, 7.5], [2.052, 10.627, 5.355], [4.306, -0.003, 1.09], [4.295, 1.662, 3.243], [6.589, 2.982, 3.241], [6.534, 4.523, 1.113], [4.305, -0.003, 5.397], [4.3, 1.692, 7.545], [6.512, 3.107, 7.518], [6.484, 4.582, 5.342], [4.334, 6.176, 1.204], [4.397, 7.614, 3.318], [6.512, 8.958, 3.245], [6.538, 10.555, 1.125], [4.329, 6.117, 5.301], [4.305, 7.668, 7.461], [6.515, 9.133, 7.513], [6.551, 10.585, 5.326]]}}, "second_layer": {"material": "In0.0625Ga0.9375P0.1875Sb0.8125", "cell": "one special quasirandom structure of 32 atoms", "unstrained_a_by_Vegards_law_A": 6.009, "mean_strain_in_plane_percent": 1.28, "strain_along_growth_axis_percent": -0.6, "mean_tensile_stress_in_plane_GPa": 1.7, "mean_bond_lengths_A": {"Ga–P": 2.448, "Ga–Sb": 2.652, "In–P": 2.554, "In–Sb": 2.797}, "band_gap_eV": {"HSE06": 0.584, "HSE06 with spin–orbit coupling": 0.418}, "HSE06_valleys_above_conduction_edge_eV": {"Γ": [0.0], "L": [0.36, 0.32, 0.49, 0.49], "X": [0.86, 0.86, 0.75], "Δ": [0.79, 0.79, 0.77]}, "splitting_of_top_two_valence_bands_from_its_parents_under_this_strain_eV": 0.1, "small_cells_own_highest_level_above_the_valence_edge_eV": 0.016, "structure_before_relaxing": {"cell_A": [[8.607, 0.0, 0.0], [0.0, 12.172, 0.0], [0.0, 0.0, 8.433]], "symbols": ["In", "P", "Ga", "Sb", "Ga", "Sb", "Ga", "Sb", "Ga", "Sb", "Ga", "Sb", "Ga", "Sb", "Ga", "Sb", "Ga", "P", "Ga", "Sb", "Ga", "Sb", "Ga", "Sb", "Ga", "P", "Ga", "Sb", "Ga", "Sb", "Ga", "Sb"], "positions_A": [[0.0, 0.0, 1.054], [0.0, 1.522, 3.162], [2.152, 3.043, 3.162], [2.152, 4.564, 1.054], [0.0, 0.0, 5.271], [0.0, 1.522, 7.379], [2.152, 3.043, 7.379], [2.152, 4.564, 5.271], [0.0, 6.086, 1.054], [0.0, 7.608, 3.162], [2.152, 9.129, 3.162], [2.152, 10.65, 1.054], [0.0, 6.086, 5.271], [0.0, 7.608, 7.379], [2.152, 9.129, 7.379], [2.152, 10.65, 5.271], [4.303, 0.0, 1.054], [4.303, 1.522, 3.162], [6.455, 3.043, 3.162], [6.455, 4.564, 1.054], [4.303, 0.0, 5.271], [4.303, 1.522, 7.379], [6.455, 3.043, 7.379], [6.455, 4.564, 5.271], [4.303, 6.086, 1.054], [4.303, 7.608, 3.162], [6.455, 9.129, 3.162], [6.455, 10.65, 1.054], [4.303, 6.086, 5.271], [4.303, 7.608, 7.379], [6.455, 9.129, 7.379], [6.455, 10.65, 5.271]]}, "structure_after_relaxing": {"cell_A": [[8.607, 0.0, 0.0], [0.0, 12.172, 0.0], [0.0, 0.0, 8.447]], "symbols": ["In", "P", "Ga", "Sb", "Ga", "Sb", "Ga", "Sb", "Ga", "Sb", "Ga", "Sb", "Ga", "Sb", "Ga", "Sb", "Ga", "P", "Ga", "Sb", "Ga", "Sb", "Ga", "Sb", "Ga", "P", "Ga", "Sb", "Ga", "Sb", "Ga", "Sb"], "positions_A": [[0.0, 0.062, 1.218], [0.0, 1.601, 3.257], [2.164, 2.844, 3.191], [2.175, 4.534, 1.13], [0.0, 0.088, 5.104], [-0.0, 1.603, 7.307], [2.194, 3.093, 7.382], [2.19, 4.559, 5.214], [0.0, 6.039, 1.087], [-0.0, 7.621, 3.17], [2.316, 8.983, 3.183], [2.266, 10.613, 1.122], [0.0, 6.04, 5.253], [0.0, 7.617, 7.392], [2.175, 9.171, 7.366], [2.175, 10.698, 5.198], [4.304, 0.109, 1.215], [4.304, 1.524, 3.173], [6.443, 2.844, 3.191], [6.432, 4.534, 1.13], [4.304, 0.108, 5.125], [4.303, 1.521, 7.394], [6.412, 3.093, 7.382], [6.417, 4.559, 5.214], [4.303, 6.153, 1.222], [4.303, 7.583, 3.18], [6.29, 8.983, 3.183], [6.341, 10.613, 1.122], [4.303, 6.157, 5.111], [4.304, 7.59, 7.374], [6.432, 9.171, 7.366], [6.432, 10.698, 5.198]]}}, "superlattice_before_relaxing": {"cell_A": [[8.607, 0.0, 0.0], [0.0, 12.172, 0.0], [0.0, 0.0, 34.12]], "symbols": ["Zn", "Se", "Zn", "Te", "Zn", "Te", "Zn", "Te", "Zn", "Se", "Mg", "Te", "Zn", "Te", "Zn", "Te", "Mg", "Te", "Zn", "Te", "Mg", "Te", "Zn", "Te", "Mg", "Se", "Zn", "Te", "Zn", "Te", "Zn", "Te", "Zn", "Se", "Zn", "Te", "Zn", "Te", "Zn", "Te", "Zn", "Se", "Mg", "Te", "Zn", "Te", "Zn", "Te", "Mg", "Te", "Zn", "Te", "Mg", "Te", "Zn", "Te", "Mg", "Se", "Zn", "Te", "Zn", "Te", "Zn", "Te", "In", "P", "Ga", "Sb", "Ga", "Sb", "Ga", "Sb", "Ga", "Sb", "Ga", "Sb", "Ga", "Sb", "Ga", "Sb", "Ga", "P", "Ga", "Sb", "Ga", "Sb", "Ga", "Sb", "Ga", "P", "Ga", "Sb", "Ga", "Sb", "Ga", "Sb", "In", "P", "Ga", "Sb", "Ga", "Sb", "Ga", "Sb", "Ga", "Sb", "Ga", "Sb", "Ga", "Sb", "Ga", "Sb", "Ga", "P", "Ga", "Sb", "Ga", "Sb", "Ga", "Sb", "Ga", "P", "Ga", "Sb", "Ga", "Sb", "Ga", "Sb"], "positions_A": [[8.59, 0.065, 1.17], [8.602, 1.508, 3.23], [2.004, 2.993, 3.243], [2.076, 4.567, 1.132], [8.596, 0.078, 5.276], [8.606, 1.518, 7.523], [2.094, 3.14, 7.529], [2.126, 4.618, 5.333], [8.583, 6.124, 1.171], [8.531, 7.509, 3.231], [2.124, 8.878, 3.221], [2.06, 10.606, 1.063], [8.586, 6.139, 5.302], [8.606, 7.554, 7.541], [2.093, 9.136, 7.5], [2.052, 10.627, 5.355], [4.306, 12.169, 1.09], [4.295, 1.662, 3.243], [6.589, 2.982, 3.241], [6.534, 4.523, 1.113], [4.305, 12.169, 5.397], [4.3, 1.692, 7.545], [6.512, 3.107, 7.518], [6.484, 4.582, 5.342], [4.334, 6.176, 1.204], [4.397, 7.614, 3.318], [6.512, 8.958, 3.245], [6.538, 10.555, 1.125], [4.329, 6.117, 5.301], [4.305, 7.668, 7.461], [6.515, 9.133, 7.513], [6.551, 10.585, 5.326], [8.59, 0.065, 9.783], [8.602, 1.508, 11.842], [2.004, 2.993, 11.856], [2.076, 4.567, 9.744], [8.596, 0.078, 13.888], [8.606, 1.518, 16.136], [2.094, 3.14, 16.141], [2.126, 4.618, 13.945], [8.583, 6.124, 9.783], [8.531, 7.509, 11.843], [2.124, 8.878, 11.834], [2.06, 10.606, 9.676], [8.586, 6.139, 13.914], [8.606, 7.554, 16.153], [2.093, 9.136, 16.112], [2.052, 10.627, 13.967], [4.306, 12.169, 9.702], [4.295, 1.662, 11.856], [6.589, 2.982, 11.854], [6.534, 4.523, 9.725], [4.305, 12.169, 14.01], [4.3, 1.692, 16.158], [6.512, 3.107, 16.131], [6.484, 4.582, 13.954], [4.334, 6.176, 9.816], [4.397, 7.614, 11.931], [6.512, 8.958, 11.857], [6.538, 10.555, 9.737], [4.329, 6.117, 13.914], [4.305, 7.668, 16.073], [6.515, 9.133, 16.126], [6.551, 10.585, 13.938], [0.0, 0.062, 18.443], [0.0, 1.601, 20.482], [2.164, 2.844, 20.416], [2.175, 4.534, 18.355], [0.0, 0.088, 22.329], [8.607, 1.603, 24.532], [2.194, 3.093, 24.607], [2.19, 4.559, 22.439], [0.0, 6.039, 18.312], [8.607, 7.621, 20.395], [2.316, 8.983, 20.408], [2.266, 10.613, 18.347], [0.0, 6.04, 22.478], [0.0, 7.617, 24.617], [2.175, 9.171, 24.591], [2.175, 10.698, 22.423], [4.304, 0.109, 18.44], [4.304, 1.524, 20.398], [6.443, 2.844, 20.416], [6.432, 4.534, 18.355], [4.304, 0.108, 22.35], [4.303, 1.521, 24.619], [6.412, 3.093, 24.607], [6.417, 4.559, 22.439], [4.303, 6.153, 18.447], [4.303, 7.583, 20.405], [6.29, 8.983, 20.408], [6.341, 10.613, 18.347], [4.303, 6.157, 22.336], [4.304, 7.59, 24.6], [6.432, 9.171, 24.591], [6.432, 10.698, 22.423], [0.0, 0.062, 26.891], [0.0, 1.601, 28.929], [2.164, 2.844, 28.864], [2.175, 4.534, 26.803], [0.0, 0.088, 30.776], [8.607, 1.603, 32.98], [2.194, 3.093, 33.054], [2.19, 4.559, 30.886], [0.0, 6.039, 26.76], [8.607, 7.621, 28.843], [2.316, 8.983, 28.856], [2.266, 10.613, 26.795], [0.0, 6.04, 30.926], [0.0, 7.617, 33.064], [2.175, 9.171, 33.038], [2.175, 10.698, 30.871], [4.304, 0.109, 26.887], [4.304, 1.524, 28.845], [6.443, 2.844, 28.864], [6.432, 4.534, 26.803], [4.304, 0.108, 30.798], [4.303, 1.521, 33.067], [6.412, 3.093, 33.054], [6.417, 4.559, 30.886], [4.303, 6.153, 26.894], [4.303, 7.583, 28.852], [6.29, 8.983, 28.856], [6.341, 10.613, 26.795], [4.303, 6.157, 30.783], [4.304, 7.59, 33.047], [6.432, 9.171, 33.038], [6.432, 10.698, 30.871]]}, "superlattice_after_relaxing": {"cell_A": [[8.607, 0.0, 0.0], [0.0, 12.172, 0.0], [0.0, 0.0, 34.12]], "symbols": ["Zn", "Se", "Zn", "Te", "Zn", "Te", "Zn", "Te", "Zn", "Se", "Mg", "Te", "Zn", "Te", "Zn", "Te", "Mg", "Te", "Zn", "Te", "Mg", "Te", "Zn", "Te", "Mg", "Se", "Zn", "Te", "Zn", "Te", "Zn", "Te", "Zn", "Se", "Zn", "Te", "Zn", "Te", "Zn", "Te", "Zn", "Se", "Mg", "Te", "Zn", "Te", "Zn", "Te", "Mg", "Te", "Zn", "Te", "Mg", "Te", "Zn", "Te", "Mg", "Se", "Zn", "Te", "Zn", "Te", "Zn", "Te", "In", "P", "Ga", "Sb", "Ga", "Sb", "Ga", "Sb", "Ga", "Sb", "Ga", "Sb", "Ga", "Sb", "Ga", "Sb", "Ga", "P", "Ga", "Sb", "Ga", "Sb", "Ga", "Sb", "Ga", "P", "Ga", "Sb", "Ga", "Sb", "Ga", "Sb", "In", "P", "Ga", "Sb", "Ga", "Sb", "Ga", "Sb", "Ga", "Sb", "Ga", "Sb", "Ga", "Sb", "Ga", "Sb", "Ga", "P", "Ga", "Sb", "Ga", "Sb", "Ga", "Sb", "Ga", "P", "Ga", "Sb", "Ga", "Sb", "Ga", "Sb"], "positions_A": [[8.585, 0.064, 1.138], [8.595, 1.428, 3.266], [1.992, 2.913, 3.263], [2.063, 4.508, 1.159], [8.59, -0.001, 5.305], [8.603, 1.445, 7.539], [2.096, 3.056, 7.531], [2.127, 4.541, 5.345], [8.583, 6.151, 1.112], [8.534, 7.418, 3.265], [2.118, 8.785, 3.265], [2.043, 10.536, 1.112], [8.584, 6.058, 5.326], [8.607, 7.486, 7.555], [2.097, 9.071, 7.525], [2.056, 10.557, 5.372], [4.309, 12.074, 1.066], [4.287, 1.575, 3.227], [6.582, 2.898, 3.26], [6.542, 4.471, 1.139], [4.308, 12.1, 5.403], [4.3, 1.606, 7.564], [6.508, 3.031, 7.532], [6.477, 4.504, 5.355], [4.327, 6.12, 1.206], [4.388, 7.529, 3.342], [6.513, 8.855, 3.274], [6.553, 10.487, 1.175], [4.327, 6.044, 5.324], [4.301, 7.589, 7.49], [6.509, 9.056, 7.529], [6.543, 10.507, 5.338], [8.589, -0.015, 9.784], [8.594, 1.433, 11.834], [1.997, 2.921, 11.848], [2.076, 4.49, 9.738], [8.591, 0.002, 13.878], [8.61, 1.582, 16.033], [2.16, 3.149, 16.13], [2.128, 4.569, 13.907], [8.584, 6.053, 9.79], [8.536, 7.45, 11.839], [2.125, 8.818, 11.858], [2.067, 10.539, 9.699], [8.583, 6.097, 13.915], [8.607, 7.563, 16.146], [2.161, 9.128, 16.199], [2.053, 10.546, 13.991], [4.306, 12.108, 9.737], [4.288, 1.574, 11.924], [6.576, 2.911, 11.855], [6.527, 4.455, 9.731], [4.311, 12.069, 14.081], [4.301, 1.57, 16.273], [6.449, 3.12, 16.16], [6.478, 4.527, 13.936], [4.326, 6.096, 9.843], [4.391, 7.555, 11.95], [6.511, 8.891, 11.851], [6.53, 10.491, 9.739], [4.328, 6.048, 13.924], [4.305, 7.529, 16.159], [6.448, 9.125, 16.183], [6.549, 10.496, 13.934], [0.007, 0.052, 18.492], [0.004, 1.682, 20.456], [2.166, 2.935, 20.398], [2.179, 4.565, 18.297], [0.003, 0.166, 22.31], [8.61, 1.675, 24.521], [2.193, 3.172, 24.6], [2.19, 4.639, 22.428], [0.002, 6.031, 18.379], [8.611, 7.724, 20.364], [2.326, 9.085, 20.388], [2.287, 10.656, 18.289], [0.002, 6.127, 22.445], [0.003, 7.693, 24.594], [2.175, 9.246, 24.579], [2.178, 10.774, 22.419], [4.305, 0.137, 18.549], [4.307, 1.613, 20.423], [6.449, 2.935, 20.401], [6.432, 4.565, 18.304], [4.306, 0.183, 22.354], [4.307, 1.605, 24.601], [6.42, 3.171, 24.601], [6.424, 4.638, 22.43], [4.306, 6.145, 18.523], [4.309, 7.672, 20.391], [6.291, 9.089, 20.377], [6.328, 10.663, 18.272], [4.308, 6.237, 22.32], [4.306, 7.67, 24.58], [6.437, 9.247, 24.581], [6.435, 10.774, 22.415], [0.003, 0.136, 26.889], [0.002, 1.687, 28.926], [2.165, 2.93, 28.864], [2.174, 4.616, 26.796], [0.002, 0.172, 30.768], [8.603, 1.524, 33.073], [2.15, 3.06, 33.013], [2.186, 4.631, 30.908], [0.002, 6.124, 26.743], [8.611, 7.695, 28.836], [2.324, 9.054, 28.845], [2.268, 10.685, 26.782], [0.002, 6.106, 30.913], [-0.001, 7.63, 33.071], [2.129, 9.185, 32.917], [2.179, 10.803, 30.834], [4.306, 0.182, 26.85], [4.306, 1.611, 28.781], [6.446, 2.93, 28.859], [6.438, 4.616, 26.794], [4.302, 0.229, 30.727], [4.304, 1.565, 32.994], [6.456, 3.054, 32.986], [6.421, 4.637, 30.897], [4.307, 6.228, 26.868], [4.306, 7.646, 28.824], [6.29, 9.055, 28.858], [6.344, 10.685, 26.789], [4.302, 6.255, 30.777], [4.3, 7.691, 33.006], [6.474, 9.179, 32.939], [6.429, 10.805, 30.854]]}, "run_times": ["r²SCAN+rVV10 relaxation of a strained layer in VASP, 2 runs (32 atoms): 2,856 to 7,891 s each on 16 vCPUs (AMD EPYC).", "r²SCAN and HSE06 levels of a strained layer in VASP, 2 runs (32 atoms): 1,882 to 2,744 s each on 16 vCPUs (Intel Xeon).", "r²SCAN levels of a strained layer, without and with spin–orbit coupling, in VASP, 2 runs (32 atoms): 892 to 1,158 s each on 16 vCPUs (AMD EPYC, Intel Xeon).", "r²SCAN relaxation of the superlattice in VASP (128 atoms): 3,589 s on 60 vCPUs (AMD EPYC)."]}